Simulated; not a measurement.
{"formula": "Na2HgTe2", "space_group": "Ibam", "property": "electric field gradients and quadrupole couplings", "method": {"name": "r²SCAN+rVV10", "program": "dft", "known_error": "These runs use's own PAW data, which differ from the ground state's."}, "notes": ["The gradients are for atoms at rest. Vzz is the tensor's principal value of largest size. A coupling is the size of eQVzz/h, for the isotope's tabulated quadrupole moment Q (Stone, IAEA, INDC(NDS)-0833, 2021).", "Spin–orbit coupling is left out, which can move the gradients at and beside Hg and Te. In our tests it moved some heavy elements' by next to nothing, and Bi's in Bi₂Se₃ by over half.", "We haven't compared a gradient at Hg with measurement, so the known error doesn't cover it.", "The remaining notes are on the crystal's structure and ground state.", "Without spin–orbit coupling, a narrow gap in r²SCAN+rVV10 of a compound of Sb, Te, Hg or Tl can be too wide as well as too narrow.", "With spin–orbit coupling a gap in r²SCAN+rVV10 is usually too narrow, so it needn't be nearer the real one than the gap without."], "caution": "Some of these results are doubtful; see the notes after them.", "structure": {"cell": {"a": 7.252, "b": 12.489, "c": 6.73}, "sites": [["Na", "8j", 0.1668, 0.3748, 0], ["Hg", "4a", 0, 0, 0.25], ["Te", "8j", 0.2339, 0.1293, 0]], "relaxed_in": "r²SCAN+rVV10", "starting_structure": "a calculated one from the Alexandria database"}, "values": {"sites": {"Na": {"Vzz_1e21_V_per_m2": -0.67, "asymmetry": 0.59, "isotope": "23Na", "quadrupole_coupling_size_MHz": 1.68, "highest_NQR_line_MHz": 0.887}, "Hg": {"Vzz_1e21_V_per_m2": 5.29, "asymmetry": 0.9, "Vzz_axis": "along c", "isotope": "201Hg", "quadrupole_coupling_size_MHz": 49.5, "highest_NQR_line_MHz": 27.9}, "Te": {"Vzz_1e21_V_per_m2": -32.8, "asymmetry": 0.44}}}, "ground_state": {"method": "r²SCAN+rVV10", "program": "dft", "energy_above_hull_meV_per_atom": 16, "magnetic_order": "none"}, "notes_on_the_results": {"notes": ["Where the asymmetry is near 1, Vzz's sign and axis say little."]}, "run_times": {"this_property": ["r²SCAN+rVV10 single point with electric field gradients (10 atoms, 135 k-points): 26 s on 4 vCPUs (Intel Xeon)."]}}